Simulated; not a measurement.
{"formula": "Ba2HgS5", "space_group": "Pnma", "property": "relaxed structure and ground state", "method": {"name": "PBE0", "program": "dft", "in_general": "The crystal is relaxed with density functional theory in a plane-wave PAW code, using PBE0, a hybrid functional with a quarter of exact exchange, with spin. DFT starts from a learned potential's guess (PET-MAD or PET-OMat) where that lies near the starting structure, and from the starting structure too where the guess goes far. A few collinear magnetic orders are tried wherever a moment survives, and the relaxation keeps the starting symmetry unless such an order lowers it. All this is at 0 K, for perfectly ordered crystals, without zero-point energy, spin–orbit coupling, a Hubbard U or long-range dispersion forces. Here r²SCAN relaxes each crystal first and searches its magnetic orders. PBE0 then relaxes it again on a coarser k-mesh, and its energy is corrected to the usual mesh by the change that r²SCAN shows between the two. In HSE06, where we tested it, that leaves an error of about 2 meV per atom in an insulator, and up to 20 in a metal. Where both functionals give a crystal no moments and a gap of over 0.15 eV, and r²SCAN shows that the coarser mesh displaces its structure, that is corrected in the same way.", "caveats": ["Here k is in the reciprocal axes of the conventional cell. PBE0 is meant for wide gaps. In our tests, those that it put under 5 eV were 0.5 eV too wide on average, though ZnO's and AgCl's were a little too narrow."]}, "values": {"volume_Å3_per_atom": 28.2, "density_g_per_cm3": 4.68, "formation_energy_eV_per_atom": -1.316, "band_gap_eV": 3.44, "least_direct_gap_eV": 3.44, "magnetic_order": "none"}, "structure": {"cell": {"a": 12.196, "b": 8.755, "c": 8.451}, "sites": [["Ba", "8d", 0.1899, 0.006, 0.1432], ["Hg", "4c", 0.491, 0.25, 0.9904], ["S", "4c", 0.1767, 0.25, 0.4413], ["S", "4c", 0.3067, 0.25, 0.9098], ["S", "4c", 0.4734, 0.25, 0.4343], ["S", "8d", 0.0672, 0.5549, 0.8095]], "relaxed_in": "PBE0", "starting_structure": "a measured one from the Crystallography Open Database", "before_relaxation": {"space_group": "Pnma", "cell": {"a": 12.19, "b": 8.677, "c": 8.371}, "sites": [["Ba", "8d", 0.1895, 0.0067, 0.1435], ["Hg", "4c", 0.491, 0.25, 0.9878], ["S", "4c", 0.177, 0.25, 0.4436], ["S", "4c", 0.3062, 0.25, 0.9091], ["S", "4c", 0.4736, 0.25, 0.4327], ["S", "8d", 0.0674, 0.5513, 0.8046]]}}, "measured": ["Measured at an unlisted temperature: a = 12.190 Å, b = 8.677 Å and c = 8.371 Å (Islam et al., Inorganic Chemistry, 2014; COD 4338118). The relaxed volume is 1.9% larger. In the measured cell, the relaxed fractional coordinates put every atom within 0.06 Å of its measured place."], "notes_on_the_results": {"notes": ["Relaxed Ba₂HgS₅: space group Pnma, 32 atoms in the primitive cell, 28.20 Å³ per atom, 4.68 g/cm³", "Neighbours: Ba has 9 S at 3.18 to 3.48 Å. Hg has 2 S at 2.34 and 2.35 Å (177° apart) [2 more S at 3.27 Å]. S1 has 1 Hg at 2.34 Å and 4 Ba (2 at 3.25 and 2 at 3.31 Å). S2 has 1 Hg at 2.35 Å and 4 Ba (2 at 3.18 and 2 at 3.24 Å). S3 has 2 S at 2.07 Å (111° apart) and 4 Ba (2 at 3.46 and 2 at 3.48 Å). S4 has 1 S at 2.07 Å and 3 Ba (1 at 3.19, 1 at 3.24 and 1 at 3.31 Å).", "Formation energy: −1.316 eV per atom, from bcc Ba (space group Im-3m), bcc Hg (space group Im-3m; PBE0 puts this form 18 meV per atom lower than α-Hg) and orthorhombic S₈ (space group Fddd).", "Magnetism: no moments.", "r²SCAN had relaxed the crystal to 28.10 Å³ per atom.", "Band gap (PBE0): 3.44 eV, direct, at a point near k = (0, 0, 0.42). On this structure r²SCAN's gap is 1.98 eV, and direct. Here k is in the reciprocal axes of the conventional cell. PBE0 is meant for wide gaps. In our tests, those that it put under 5 eV were 0.5 eV too wide on average, though ZnO's and AgCl's were a little too narrow."]}, "run_times": {"this_calculation": ["The learned potential PET-MAD, first guess at the structure, which DFT may not use (32 atoms): 11 s on 4 vCPUs (AMD EPYC).", "r²SCAN single point, 3 runs (32 atoms): from 11 s (54 k-points) to 15 s (18 k-points, spin-polarised) on 16 vCPUs (AMD EPYC), summing to 37 s.", "r²SCAN single point (32 atoms, 8 k-points): 23 s on 4 vCPUs (Intel Xeon).", "r²SCAN relaxation (32 atoms, 18 k-points, 6 steps): 34 s on 16 vCPUs (Intel Xeon).", "PBE0 relaxation (32 atoms, 8 k-points, 6 steps): 63 s on 32 vCPUs (AMD EPYC).", "r²SCAN single point with band energies, 3 runs (32 atoms, 18 k-points): from 8 s (bands at 4 k-points) to 25 s (bands at 48 k-points) on 16 vCPUs (AMD EPYC), summing to 43 s.", "PBE0 single point with band energies (32 atoms, 12 k-points, bands at 2 k-points): 29 s on 32 vCPUs (AMD EPYC).", "Together these used 82 vCPU-minutes."]}}